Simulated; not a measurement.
{"formula": "TaSe3", "space_group": "Pmmn", "property": "one free layer's structure and bands, and the energy to peel it off the crystal", "method": {"name": "r²SCAN+rVV10", "program": "dft", "known_error": "In our tests its exfoliation energies lay within the wide scatter of measurements for three crystals and 35% under the one measurement for a fourth, and of gapless layers only graphene has been compared, whose work function it put 0.3 eV too low."}, "notes": ["The layer's values leave out spin–orbit coupling.", "The shortest contact between the crystal's layers is Se–Se.", "The layer was relaxed with about 14 Å of vacuum between its images, keeping its symmetry, and wasn't tested for distortions or unstable vibrations. Its cell is converged to about 0.3% by its stress, with any steps made between relaxations in fixed cells.", "The space group and the ground state are the bulk crystal's, as are the sizes of the errors in the later notes, though their warnings about the method hold for the layer too."], "caution": "Some of these results are doubtful; see the notes after them.", "values": {"exfoliation_energy_meV_per_Å2": 19.4, "exfoliation_energy_meV_per_atom": 67, "exfoliation_energy_from_a_better_stacking_meV_per_Å2": 25.5, "layer_band_gap_eV": 0.0, "layer_states_at_fermi_level_per_eV_per_atom": 0.35, "layer_work_function_eV": 5.7, "layer_magnetic_order": "none", "layer_thickness_between_outermost_nuclei_Å": 3.99, "layer_strain_when_freed_percent": {"least": -0.3, "greatest": 0.2}, "layer_spacing_in_the_crystal_Å": 6.64, "shortest_contact_between_layers_Å": 3.65}, "structure": {"free_layer": {"layer_group_in_its_standard_setting": "pmmn", "cell": {"a": 3.422, "b": 7.995, "gamma": 90.0}, "columns": ["element", "x", "y", "height_Å"], "atoms": [["Ta", 0.75, 0.25, -0.069], ["Ta", 0.25, 0.75, 0.069], ["Se", 0.25, 0.25, -1.994], ["Se", 0.75, 0.5664, -1.31], ["Se", 0.75, 0.9336, -1.31], ["Se", 0.25, 0.0664, 1.31], ["Se", 0.25, 0.4336, 1.31], ["Se", 0.75, 0.75, 1.994]], "relaxed_in": "r²SCAN+rVV10"}, "bulk_crystal": {"origin_choice": 2, "cell": {"a": 3.416, "b": 8.021, "c": 6.642}, "sites": [["Ta", "2a", 0.25, 0.25, 0.012], ["Se", "2b", 0.25, 0.75, 0.6977], ["Se", "4e", 0.25, 0.5665, 0.1955]], "relaxed_in": "r²SCAN+rVV10", "starting_structure": "a calculated one from the Alexandria database"}}, "ground_state": {"method": "r²SCAN+rVV10", "program": "dft", "energy_above_hull_meV_per_atom": 89, "magnetic_order": "none"}, "notes_on_the_results": {"notes": ["By an estimate from runs of rigid layers, the crystal would gain 6.1 meV/Å² by sliding its layers to another stacking.", "The remaining notes are on the crystal's structure and ground state.", "The crystal lies 89 meV per atom above another structure of this formula, one from the Materials Project in space group P2_1/m."]}, "run_times": {"this_property": ["r²SCAN+rVV10 single point, 28 runs (8 atoms): from 12 s to 40 s (both of those: 1,120 k-points) on 16 vCPUs (AMD EPYC), summing to 11 min.", "r²SCAN+rVV10 single point, 2 runs (8 atoms, 112 k-points, cell with vacuum): 19 to 20 s each on 4 vCPUs (AMD EPYC).", "r²SCAN+rVV10 relaxation in a fixed cell, 4 runs (8 atoms, 112 k-points, cell with vacuum, 4 steps): 14 to 15 s each on 16 vCPUs (AMD EPYC), summing to 58 s.", "r²SCAN+rVV10 single point with band energies (8 atoms, 112 k-points, bands at 126 k-points, cell with vacuum): 14 s on 16 vCPUs (AMD EPYC).", "Together these used 3.4 vCPU-hours."]}}